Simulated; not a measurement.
{"formula": "Mn3Fe2", "space_group": "P4_132", "property": "magnetic ground state among collinear orders", "method": {"name": "r²SCAN", "program": "dft", "known_error": "On metals of V to Ni other than oxides and halides in our tests, it told rightly whether a magnet has a net moment or is an antiferromagnet in 82 of 96, made strong magnets' net moments 14% too large on average, and gave moments to 13 of 22 that have no magnetic order. Its competing phases and elements may have used any of our builds. Put on one zero, their energies agreed within 0.13 meV per atom in nine of ten, but about one magnetic run in fifty ended in another state."}, "notes": ["The moments are spins alone, and a site's is that within a sphere whose radius is about 0.4 of its atom's shortest bond.", "Moments that are too large can reverse the polarisation's sign, as they do in iron.", "r²SCAN puts the magnetic metals Cr, Fe and Co too low in energy beside many of their compounds, so one that has been made can seem unstable, most of all where that element is among its competing phases.", "In our tests r²SCAN made most magnetic metals' net moments too large, a few by over half. A weak moment can be several times too large, and even a large one may not be real.", "r²SCAN's large moments on Mn made several metals' volumes over 5% too large in our tests."], "caution": "Some of these results are doubtful; see the notes after them.", "structure": {"cell": {"a": 6.403}, "sites": [["Mn", "12d", 0.125, 0.2012, 0.4512], ["Fe", "8c", 0.0636, 0.0636, 0.0636]], "relaxed_in": "r²SCAN", "starting_structure": "a guess, made by putting other elements into another crystal's structure, and relaxing or resizing it with learned potentials"}, "values": {"magnetic_order": "ferrimagnetic", "kind_of_order_is_decided_in_this_method": false, "net_moment_μB_per_formula_unit": 7.57, "magnetisation_T": 1.34, "site_moments_μB": {"Mn": [3.47, -3.83], "Fe": 2.35}, "spin_polarisation_at_fermi_level_percent": -28, "list_of_orders": [{"order": "spins opposed in 1/6 of the Fe–Fe pairs at 2.42 Å and 1/4 of the Fe–Mn pairs at 2.68 Å", "energy_meV_per_magnetic_atom": -75}, {"order": "the ground state's order (spins opposed in none of the Fe–Fe pairs at 2.42 Å and 1/3 of the Fe–Mn pairs at 2.68 Å)", "energy_meV_per_magnetic_atom": -74}, {"order": "spins opposed in 1/3 of the Fe–Fe pairs at 2.42 Å and 1/3 of the Fe–Mn pairs at 2.68 Å", "energy_meV_per_magnetic_atom": -68}, {"order": "spins opposed in all of the Fe–Fe pairs at 2.42 Å and half of the Fe–Mn pairs at 2.68 Å", "energy_meV_per_magnetic_atom": -8.3}, {"order": "parallel spins", "energy_meV_per_magnetic_atom": 0}, {"order": "Fe opposed to Mn (spins opposed in none of the Fe–Fe pairs at 2.42 Å and all of the Fe–Mn pairs at 2.68 Å)", "energy_meV_per_magnetic_atom": 72}]}, "ground_state": {"method": "r²SCAN", "program": "dft", "energy_above_hull_meV_per_atom": 106}, "notes_on_the_results": {"notes": ["By their coarse meshes of k-points, the list's energies can be several meV off.", "The polarisation is averaged over about 0.1 eV, and is negative since it favours the minority spin.", "The magnetic order is undecided, since the runs disagree on how the lowest states rank. One of them has a net moment of 1.0 μB per formula unit, and the values are for another. Spins are parallel out to 2.40 Å, and opposed in 1/3 of the Fe–Mn pairs at 2.62 Å and in 1/3 at 2.66 Å.", "This is the lowest state found from 79 collinear starts. The list's distances and energies, per Mn or Fe atom, are from rougher runs with fewer k-points, on the structure relaxed from parallel spins. With the two compared states relaxed and with the full k-points, this state lies 99 meV per Mn or Fe atom below parallel spins. The order that is lowest in the list ends 0.1 meV per Mn or Fe atom above this one. The list leaves out further states, from −67 up.", "By our own fit to the orders' energies, the couplings compete. So a non-collinear order, which this search leaves out, may be lower.", "In its magnetic order, a distortion strains the crystal by up to 1.6% and shifts atoms by up to 0.09 Å, which is averaged out in the structure that is given."]}}